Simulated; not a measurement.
{"formula": "MgCdO2", "space_group": "Pmmn", "property": "relaxed structure and formation energy", "method": {"name": "r²SCAN", "program": "dft", "known_error": "On oxides and halides in our tests, it missed measured formation enthalpies by 0.07 eV per atom and volumes by 1% on average. Its competing phases and elements may have used any of our builds. Put on one zero, their energies agreed within 0.13 meV per atom in nine of ten, but about one magnetic run in fifty ended in another state."}, "notes": ["A learned potential took the relaxation's first steps, and DFT finished it. No distortion of lower symmetry was looked for, except any that an order of spins or orbitals brings, so the crystal may be unstable against one.", "The hull is built from a list of measured and predicted phases of these elements, in the same method. Most of those were relaxed by a learned potential and then loosely by DFT, which in a few left the potential's cell as it was.", "A label such as O1 counts that element's sites, in the structure's order.", "The formation energy is relative to hcp Mg, hcp Cd and O₂ molecules.", "The gap of an oxide of Zn, Cd, In or tetravalent Sn in r²SCAN is often half the real one."], "values": {"formation_energy_eV_per_atom": -2.046, "energy_above_hull_meV_per_atom": 69, "cohesive_energy_eV_per_atom": 4.16, "band_gap_eV": 1.71, "gap_is_direct": false, "least_direct_gap_eV": 2.28, "density_g_per_cm3": 6.22, "volume_Å3_per_atom": 11.26, "magnetic_order": "none", "dimensions_of_bonding": 3, "is_polar": false, "nearest_neighbours_Å": {"Mg–O": 2.09, "Cd–O": 2.25}, "neighbours": {"Mg": "6 O (2 at 2.09, 2 at 2.15 and 2 at 2.25 Å) [MgO₆ octahedron, angles 85 to 97°]", "Cd": "6 O (2 at 2.25, 2 at 2.33 and 2 at 2.40 Å), 5 Mg (1 at 3.11 and 4 at 3.19 Å) and 6 Cd (2 at 3.12 and 4 at 3.21 Å) [CdO₆ octahedron, angles 81 to 97°]", "O1": "4 Mg (2 at 2.09 and 2 at 2.25 Å) and 2 Cd at 2.33 Å", "O2": "2 Mg at 2.15 Å and 4 Cd (2 at 2.25 and 2 at 2.40 Å)"}, "shortest_distances_of_other_pairs_Å": {"Mg–Mg": 3.11}, "lowest_mixture_of_other_formulas": [{"formula": "CdO", "space_group": "Fm-3m", "share_of_atoms": 0.5, "formation_energy_eV_per_atom": -1.257, "structure_is_from": "the Materials Project"}, {"formula": "MgO", "space_group": "Fm-3m", "share_of_atoms": 0.5, "formation_energy_eV_per_atom": -2.973, "structure_is_from": "the Materials Project"}], "energy_above_that_mixture_meV_per_atom": 69}, "structure": {"origin_choice": 2, "cell": {"a": 3.12, "b": 4.499, "c": 6.416}, "sites": [["Mg", "2a", 0.25, 0.25, 0.115], ["Cd", "2a", 0.25, 0.25, 0.6302], ["O", "2b", 0.25, 0.75, 0.101], ["O", "2b", 0.25, 0.75, 0.6537]], "relaxed_in": "r²SCAN", "before_relaxation": {"source": "a calculated one from the Open Quantum Materials Database", "space_group": "Pmmn", "origin_choice": 2, "cell": {"a": 3.125, "b": 4.504, "c": 6.412}, "sites": [["Mg", "2a", 0.25, 0.25, 0.1152], ["Cd", "2a", 0.25, 0.25, 0.631], ["O", "2b", 0.25, 0.75, 0.0981], ["O", "2b", 0.25, 0.75, 0.6554]]}}, "notes_on_the_results": {"notes": ["Through its 6 O, Mg shares edges with 6 Mg and 6 Cd, and corners with 2 Mg (Mg–O–Mg 175°) and 4 Cd. Through its 6 O, Cd shares edges with 6 Mg and 6 Cd, and corners with 4 Mg and 2 Cd (Cd–O–Cd 172°).", "Another structure of this formula, one from OQMD in space group R-3m, lies 10 meV per atom below the crystal. That structure has a formation energy of −2.056 eV per atom and 11.2 Å³ per atom, and is listed with 4 atoms in its primitive cell. On its own mesh of k-points, that structure's gap is 2.1 eV in r²SCAN.", "No moments survive from a start with parallel spins.", "The band gap is indirect, from a point near k = (0, 0.44, 0.48) to Γ. The least direct gap lies at Γ. Here k is in the reciprocal axes of the conventional cell."]}, "run_times": {"relaxation_and_ground_state": ["The learned potential PET-MAD, first guess at the structure, which DFT may not use (8 atoms): 12 s on 4 vCPUs (AMD EPYC).", "r²SCAN single point, 2 runs (8 atoms): 7 s (108 k-points, spin-polarised) and 11 s (420 k-points) on 4 vCPUs (AMD EPYC).", "r²SCAN relaxation (8 atoms, 108 k-points, 5 steps): 8 s on 4 vCPUs (AMD EPYC).", "r²SCAN single point with band energies, 3 runs (8 atoms, 108 k-points): from 6 s (bands at 14 k-points) to 8 s (bands at 139 k-points) on 4 vCPUs (AMD EPYC), summing to 21 s.", "Together these used 3.9 vCPU-minutes."]}}